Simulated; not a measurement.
{"formula": "MgGaMoO4", "space_group": "Imma", "property": "Bader charges", "method": {"name": "r²SCAN+U (U = 2.7 eV on Mo), with Bader's analysis of the density", "program": "our DFT code", "known_error": "In our tests on over 100 crystals, our DFT code's and VASP's mean charges of an element differed by 0.01 e in the median, and by about 0.3 e at most, in perchlorates, where our DFT code's match a calculation with all the electrons."}, "notes": ["Sites are numbered by element in the order of the structure's list, and are given only where an element's atoms differ by 0.05 e or more.", "A Bader charge is not an oxidation state: in a salt it's usually smaller, and in an alloy it also counts how the atoms share the space.", "Our own script averages the atoms' charges, and gives any maximum of the density on a bond between two like atoms of a non-metal or metalloid to those atoms.", "The remaining notes are on the crystal's structure and ground state.", "The gap in r²SCAN+U may be too narrow, but a U on Mo or W can also open a gap in a crystal that is really a metal.", "r²SCAN+U can choose the wrong magnetic order, or give one to a crystal that really has none."], "caution": "The crystal's structure or ground state is in some doubt; see the notes after the results.", "values": {"mean_charges_e": {"Mg": 1.76, "Ga": 1.94, "Mo": 1.91, "O": -1.4}, "charges_of_unlike_sites_e": {"O1": -1.36, "O2": -1.44}, "mean_basin_volumes_Å3": {"Mg": 4.5, "Ga": 8.9, "Mo": 11.8, "O": 12.9}}, "structure": {"cell": {"a": 5.904, "b": 6.056, "c": 8.593}, "sites": [["Mg", "4a", 0, 0, 0], ["Ga", "4e", 0, 0.25, 0.62], ["Mo", "4c", 0.25, 0.25, 0.25], ["O", "8h", 0, 0.004, 0.7541], ["O", "8i", 0.2413, 0.25, 0.0038]], "relaxed_in": "r²SCAN+U (U = 2.7 eV on Mo)", "starting_structure": "a calculated one from the Alexandria database"}, "ground_state": {"method": "r²SCAN+U", "program": "our DFT code", "energy_above_hull_meV_per_atom": 0, "magnetic_order": "antiferromagnetic"}, "notes_on_the_results": {"notes": ["The remaining notes are on the crystal's structure and ground state.", "A U works against bonds between atoms of Mo or W, and favours moments in their place. In this crystal, atoms of Mo or W have moments, and their polyhedra share edges or faces. Not all such neighbours really bond. But if these do, their moments, their couplings and the gap may be false, and a form with shorter bonds may be more stable. An oxide may also seem much more stable than it is: of 36 with such moments, the U lowered the energy above the hull in 28, and by over 100 meV per atom in 11."]}, "run_times": {"this_property": ["Our DFT code, r²SCAN+U single point with Bader charges (28 atoms, 120 k-points, spin-polarised): 44 s on 16 vCPUs (AMD EPYC)."]}}